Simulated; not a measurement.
{"material": "ZrZn on AlN(0001)", "family": "contacts to nitride semiconductors", "design": {"semiconductor": "AlN", "face": "(0001)", "contact": "ZrZn"}, "name": "ZrZn on AlN(0001)", "semiconductor": "AlN", "semiconductor_face": "(0001)", "contact": "ZrZn", "contact_structure": "relaxed from COD 1540230", "contact_space_group": "Pm-3m", "spin": "none, so any magnetic order is left out", "terminating_element": null, "segregated_element": null, "method": "Periodic cells of alternating semiconductor and contact, each with two interfaces and its own orientation of the contact, which takes the strain. The learned potential PET-MAD chose each cell's endings and arrangement. Our DFT code then relaxed all but the semiconductor's middle in r²SCAN (PAW, 480 eV). A barrier joins r²SCAN's Fermi level to the bulk's HSE06 band edges through the electrostatic potential in that middle, with spin–orbit coupling in the valence edge. It is the named face's, and the interface energy is the mean of that face's and the opposite one's. The interface energy is against the bulk semiconductor and the strained contact, whose strain energy is the learned potential's, at the chemical potentials given, which are in the middle of any range that is left free, and against the pure element for any added atoms. That with no reservoir has each cell at the potentials that favour it least, of those that the two crystals allow. A relaxation has settled once its forces are under 0.12 eV/Å and the next step promises under 0.03 eV, or once they are under 0.35 eV/Å and two steps have gained under 0.03 eV.", "check_against_measurements": {"summary": "This method failed its comparison with measurements on such contacts. Against published electron barriers of 13 contacts on GaN and AlN, it was 1.16 eV off (root mean square), though studies of n-type and p-type layers differ by more than that among themselves. Within one study, the difference between two contacts was 1.00 eV off, which is worse than the 0.42 eV of predicting none. AlGaN₂, BN, most compounds and interface energies are unchecked. That comparison came before the search was made to favour stoichiometric faces, and a rerun of most of its cases was still worse than predicting none. The calculated gaps of GaN and AlN are 3.15 and 5.61 eV, against a measured 3.43 (Liu et al., MRS Proceedings) and 6.02 (Physical Review B 82, 075208, 2010). So these values are this method's, and aren't known to be a real contact's.", "properties": {}}, "notes": ["on this polar face the barrier is rough, as the potential's slope in the semiconductor's middle is followed in a straight line to the face", "every interface is clean and at 0 K; the search lets the outer 3 to 4 Å of each crystal mix, which for a reactive metal can take up most or all of the contact, as that may be only 11 Å thick", "the search is short and can miss the lowest arrangement, and the barriers have no image lowering or band bending", "the k-mesh is shifted to leave out the zone's centre, so states at a band's very edge aren't sampled; a negative barrier means that the Fermi level lies in the band, and its size is rough", "VASP supplied the band edges' small steps from the k-mesh to the true extrema, and the spin–orbit shift", "in choosing the cells, any more or less N than a stoichiometric face has was priced at whichever end of the semiconductor's range of chemical potentials favours it least", "the search could add or remove outer atoms, so the element that meets the contact needn't be the one that usually ends this face"], "caution": "Some of these results are doubtful; see the notes after them.", "electron_barrier_eV": 2.47, "hole_barrier_eV": 3.14, "hse06_band_gap_eV": 5.61, "interface_energy_J_per_m2": 1.78, "interface_energy_with_no_reservoir_J_per_m2": 2.04, "values_are": "means over the cells", "cells_without_a_result": 0, "barrier_standard_error_eV": 0.2, "barrier_standard_error_is": "from these cells' scatter", "chemical_potentials_against_the_elements_eV": {"Al": -1.63, "N": -1.63, "Zr": -0.33, "Zn": -0.33}, "cells": [{"contact_face": "(111)", "contact_strains_percent": [1.0, 1.0], "area_angstrom2": 58.5, "formula": "Al62N63Zn18Zr19", "electron_barrier_eV": 2.67, "hole_barrier_eV": 2.94, "interface_energy_J_per_m2": 1.75, "rough_electron_barrier_at_the_opposite_face_eV": 1.59, "k_mesh": [4, 4, 1], "largest_force_eV_per_angstrom": 0.022, "relaxation_settled": true, "thickest_mixed_layer_angstrom": 2.1, "contact_atoms": 37, "contact_atoms_over_3.6_angstrom_from_the_semiconductors": 20, "structure_from_the_learned_potential": {"lattice_angstrom": [[-1.553, 8.069, 0.0], [-6.212, -5.38, 0.0], [1.355, 4.243, 34.659]], "species": ["Zn", "Zn", "Zn", "Zn", "Zn", "Zn", "Zr", "Zr", "Zr", "Zr", "Zr", "N", "N", "N", "N", "N", "N", "N", "Al", "Al", "Al", "Al", "Al", "Al", "Al", "N", "N", "N", "N", "N", "N", "N", "Al", "Al", "Al", "Al", "Al", "Al", "Al", "N", "N", "N", "N", "N", "N", "N", "Al", "Al", "Al", "Al", "Al", "Al", "Al", "N", "N", "N", "N", "N", "N", "N", "Al", "Al", "Al", "Al", "Al", "Al", "Al", "N", "N", "N", "N", "N", "N", "N", "Al", "Al", "Al", "Al", "Al", "Al", "Al", "N", "N", "N", "N", "N", "N", "N", "Al", "Al", "Al", "Al", "Al", "Al", "Al", "N", "N", "N", "N", "N", "N", "N", "Al", "Al", "Al", "Al", "Al", "Al", "Al", "N", "N", "N", "N", "N", "N", "N", "Al", "Al", "Al", "Al", "Al", "Al", "Al", "N", "N", "N", "N", "N", "N", "N", "Al", "Al", "Al", "Al", "Al", "Zr", "Zr", "Al", "Zn", "Zn", "Zn", "Zr", "Zr", "Zr", "Zn", "Zn", "Zn", "Zr", "Zr", "Zr", "Zn", "Zn", "Zn", "Zr", "Zr", "Zr", "Zn", "Zn", "Zn", "Zr", "Zr", "Zr"], "cartesian_positions_angstrom": [[-0.471, 5.048, -14.396], [-5.815, 4.533, -14.48], [-2.996, 0.158, -14.359], [-3.555, 2.924, -13.591], [-1.609, 7.252, -13.571], [-5.675, -2.135, -12.99], [-1.84, 4.524, -12.167], [-2.968, -1.845, -12.16], [-4.877, 0.662, -12.16], [-1.602, 1.089, -12.096], [-6.098, 3.502, -11.99], [-3.102, 0.007, -10.443], [-3.057, 5.374, -10.336], [-1.594, 2.726, -10.347], [-6.248, -0.034, -10.345], [-4.534, -2.762, -10.31], [-4.773, 2.62, -10.312], [-6.213, -5.248, -10.338], [-4.662, -0.961, -9.716], [-1.494, -0.874, -9.714], [-3.17, 1.821, -9.702], [-4.581, 4.425, -9.633], [-6.187, -3.495, -9.661], [-6.31, 1.757, -9.639], [-1.529, 4.47, -9.543], [-4.654, -0.902, -7.831], [-1.549, -0.891, -7.832], [-3.115, 1.789, -7.823], [-4.63, 4.466, -7.77], [-6.212, -3.558, -7.788], [-6.238, 1.781, -7.774], [-1.551, 4.48, -7.722], [-3.107, -0.003, -7.193], [-0.009, 0.016, -7.168], [-4.645, -2.691, -7.172], [-4.667, 2.675, -7.162], [-3.107, 5.395, -7.144], [-6.195, -0.004, -7.144], [-1.564, 2.674, -7.146], [-4.656, -2.691, -5.292], [-6.204, -0.004, -5.276], [-3.107, -0.002, -5.306], [-4.661, 2.685, -5.287], [-0.004, 0.002, -5.29], [-1.56, 2.683, -5.277], [-3.104, 5.388, -5.276], [-6.211, -3.585, -4.668], [-1.552, 4.482, -4.666], [-4.653, -0.9, -4.666], [-6.214, 1.793, -4.667], [-1.555, -0.891, -4.665], [-3.111, 1.788, -4.666], [-4.657, 4.482, -4.668], [-6.212, -3.586, -2.781], [-1.553, 4.483, -2.781], [-4.659, -0.897, -2.781], [-6.212, 1.793, -2.781], [-1.553, -0.897, -2.781], [-3.106, 1.793, -2.781], [-4.659, 4.483, -2.781], [-4.659, -2.69, -2.193], [-6.212, 0.0, -2.193], [-3.106, 0.0, -2.193], [-4.659, 2.69, -2.193], [0.0, 0.0, -2.193], [-1.553, 2.69, -2.193], [-3.106, 5.38, -2.193], [-4.659, -2.69, -0.294], [-6.212, 0.0, -0.294], [-3.106, 0.0, -0.294], [-4.659, 2.69, -0.294], [0.0, 0.0, -0.294], [-1.553, 2.69, -0.294], [-3.106, 5.38, -0.294], [-6.212, -3.586, 0.294], [-1.553, 4.483, 0.294], [-4.659, -0.897, 0.294], [-6.212, 1.793, 0.294], [-1.553, -0.897, 0.294], [-3.106, 1.793, 0.294], [-4.659, 4.483, 0.294], [-6.212, -3.586, 2.193], [-1.553, 4.483, 2.193], [-4.659, -0.897, 2.193], [-6.212, 1.793, 2.193], [-1.553, -0.897, 2.193], [-3.106, 1.793, 2.193], [-4.659, 4.483, 2.193], [-4.659, -2.69, 2.781], [-6.212, 0.0, 2.781], [-3.106, 0.0, 2.781], [-4.659, 2.69, 2.781], [0.0, 0.0, 2.781], [-1.553, 2.69, 2.781], [-3.106, 5.38, 2.781], [-4.66, -2.688, 4.685], [-6.213, -0.001, 4.684], [-3.107, 0.002, 4.695], [-4.655, 2.687, 4.697], [-0.001, 0.001, 4.686], [-1.557, 2.689, 4.693], [-3.103, 5.38, 4.684], [-6.212, -3.585, 5.26], [-1.551, 4.485, 5.265], [-4.664, -0.896, 5.263], [-6.215, 1.79, 5.258], [-1.552, -0.9, 5.26], [-3.104, 1.791, 5.278], [-4.657, 4.488, 5.256], [-4.654, 4.491, 7.162], [-6.222, 1.793, 7.167], [-6.213, -3.578, 7.168], [-1.55, -0.907, 7.171], [-4.666, -0.895, 7.176], [-1.544, 4.488, 7.178], [-3.102, 1.788, 7.232], [-4.682, 2.704, 7.716], [-4.657, -2.69, 7.74], [-3.104, -0.034, 7.738], [-0.008, 0.01, 7.732], [-1.534, 2.71, 7.754], [-3.097, 5.37, 7.75], [-6.211, 0.008, 7.761], [-4.751, 2.752, 9.624], [-4.661, -2.695, 9.637], [-0.036, 0.031, 9.626], [-3.098, -0.141, 9.67], [-3.115, 5.36, 9.66], [-1.495, 2.725, 9.691], [-6.154, 0.056, 9.686], [-4.681, 4.52, 10.326], [-1.51, -0.931, 10.315], [-6.277, 1.858, 10.322], [-6.167, -3.589, 10.334], [-4.664, -0.955, 10.341], [-3.159, 1.762, 10.44], [-1.511, 4.577, 10.783], [-6.28, 3.657, 12.568], [-1.718, 6.986, 12.577], [-5.503, -1.781, 12.682], [-3.552, 3.332, 12.779], [-5.201, 0.967, 13.44], [-2.675, -2.048, 13.334], [-1.266, 1.74, 13.513], [-1.52, 4.708, 14.077], [-2.996, 0.142, 14.871], [-5.968, 3.918, 14.904], [-3.407, 3.013, 15.619], [-5.257, -1.548, 15.506], [-1.797, 7.353, 15.346], [-0.784, 1.891, 16.537], [-4.048, 5.814, 16.275], [-5.574, 1.161, 16.467], [-5.815, 3.852, 17.564], [-1.497, 4.677, 17.371], [-3.047, 0.449, 17.494], [-3.319, 2.98, 18.894], [-5.091, -1.455, 18.353], [-1.889, 7.477, 18.1], [-0.449, 1.775, 19.541], [-3.956, 6.009, 19.242], [-5.881, 1.101, 19.526]]}, "structure_relaxed_in_r2scan": {"lattice_angstrom": [[-1.553, 8.069, 0.0], [-6.212, -5.38, 0.0], [1.324, 4.193, 34.687]], "species": ["Zn", "Zn", "Zn", "Zn", "Zn", "Zn", "Zr", "Zr", "Zr", "Zr", "Zr", "N", "N", "N", "N", "N", "N", "N", "Al", "Al", "Al", "Al", "Al", "Al", "Al", "N", "N", "N", "N", "N", "N", "N", "Al", "Al", "Al", "Al", "Al", "Al", "Al", "N", "N", "N", "N", "N", "N", "N", "Al", "Al", "Al", "Al", "Al", "Al", "Al", "N", "N", "N", "N", "N", "N", "N", "Al", "Al", "Al", "Al", "Al", "Al", "Al", "N", "N", "N", "N", "N", "N", "N", "Al", "Al", "Al", "Al", "Al", "Al", "Al", "N", "N", "N", "N", "N", "N", "N", "Al", "Al", "Al", "Al", "Al", "Al", "Al", "N", "N", "N", "N", "N", "N", "N", "Al", "Al", "Al", "Al", "Al", "Al", "Al", "N", "N", "N", "N", "N", "N", "N", "Al", "Al", "Al", "Al", "Al", "Al", "Al", "N", "N", "N", "N", "N", "N", "N", "Al", "Al", "Al", "Al", "Al", "Zr", "Zr", "Al", "Zn", "Zn", "Zn", "Zr", "Zr", "Zr", "Zn", "Zn", "Zn", "Zr", "Zr", "Zr", "Zn", "Zn", "Zn", "Zr", "Zr", "Zr", "Zn", "Zn", "Zn", "Zr", "Zr", "Zr"], "cartesian_positions_angstrom": [[-0.318, 5.036, -14.352], [-5.681, 4.57, -14.446], [-3.003, 0.206, -14.343], [-3.552, 2.97, -13.54], [-1.558, 7.242, -13.519], [-5.628, -2.152, -12.945], [-1.739, 4.569, -12.169], [-2.931, -1.854, -12.135], [-4.9, 0.681, -12.141], [-1.581, 1.129, -12.093], [-6.095, 3.489, -11.995], [-3.105, -0.002, -10.418], [-3.058, 5.384, -10.304], [-1.585, 2.734, -10.296], [-6.244, -0.034, -10.286], [-4.539, -2.756, -10.261], [-4.769, 2.62, -10.244], [-6.212, -5.254, -10.268], [-4.658, -0.956, -9.719], [-1.502, -0.862, -9.714], [-3.16, 1.816, -9.711], [-4.583, 4.423, -9.634], [-6.183, -3.497, -9.656], [-6.308, 1.764, -9.629], [-1.539, 4.474, -9.535], [-4.652, -0.898, -7.803], [-1.555, -0.89, -7.802], [-3.112, 1.784, -7.798], [-4.631, 4.469, -7.744], [-6.21, -3.557, -7.755], [-6.239, 1.781, -7.738], [-1.554, 4.483, -7.696], [-3.107, -0.002, -7.195], [-0.011, 0.017, -7.177], [-4.642, -2.688, -7.181], [-4.665, 2.674, -7.176], [-3.108, 5.398, -7.151], [-6.194, -0.005, -7.153], [-1.565, 2.675, -7.157], [-4.654, -2.688, -5.278], [-6.204, -0.005, -5.264], [-3.106, -0.001, -5.29], [-4.659, 2.684, -5.276], [-0.006, 0.004, -5.276], [-1.56, 2.685, -5.266], [-3.105, 5.389, -5.263], [-6.21, -3.584, -4.68], [-1.553, 4.482, -4.677], [-4.653, -0.899, -4.675], [-6.215, 1.793, -4.681], [-1.554, -0.89, -4.674], [-3.11, 1.788, -4.676], [-4.658, 4.481, -4.68], [-6.212, -3.586, -2.781], [-1.553, 4.483, -2.781], [-4.659, -0.897, -2.781], [-6.212, 1.793, -2.781], [-1.553, -0.897, -2.781], [-3.106, 1.793, -2.781], [-4.659, 4.483, -2.781], [-4.659, -2.69, -2.193], [-6.212, 0.0, -2.193], [-3.106, 0.0, -2.193], [-4.659, 2.69, -2.193], [0.0, 0.0, -2.193], [-1.553, 2.69, -2.193], [-3.106, 5.38, -2.193], [-4.659, -2.69, -0.294], [-6.212, 0.0, -0.294], [-3.106, 0.0, -0.294], [-4.659, 2.69, -0.294], [0.0, 0.0, -0.294], [-1.553, 2.69, -0.294], [-3.106, 5.38, -0.294], [-6.212, -3.586, 0.294], [-1.553, 4.483, 0.294], [-4.659, -0.897, 0.294], [-6.212, 1.793, 0.294], [-1.553, -0.897, 0.294], [-3.106, 1.793, 0.294], [-4.659, 4.483, 0.294], [-6.212, -3.586, 2.193], [-1.553, 4.483, 2.193], [-4.659, -0.897, 2.193], [-6.212, 1.793, 2.193], [-1.553, -0.897, 2.193], [-3.106, 1.793, 2.193], [-4.659, 4.483, 2.193], [-4.659, -2.69, 2.781], [-6.212, 0.0, 2.781], [-3.106, 0.0, 2.781], [-4.659, 2.69, 2.781], [0.0, 0.0, 2.781], [-1.553, 2.69, 2.781], [-3.106, 5.38, 2.781], [-4.66, -2.688, 4.675], [-6.213, 0.0, 4.674], [-3.105, 0.002, 4.681], [-4.656, 2.689, 4.681], [-0.001, 0.003, 4.675], [-1.557, 2.691, 4.678], [-3.103, 5.381, 4.674], [-6.215, -3.582, 5.271], [-1.552, 4.484, 5.276], [-4.661, -0.894, 5.273], [-6.214, 1.793, 5.268], [-1.552, -0.897, 5.273], [-3.104, 1.792, 5.287], [-4.657, 4.488, 5.267], [-4.653, 4.492, 7.158], [-6.218, 1.796, 7.159], [-6.217, -3.577, 7.163], [-1.549, -0.9, 7.169], [-4.664, -0.892, 7.167], [-1.548, 4.485, 7.172], [-3.105, 1.788, 7.204], [-4.676, 2.703, 7.744], [-4.66, -2.688, 7.757], [-3.104, -0.025, 7.766], [-0.0, 0.012, 7.759], [-1.545, 2.704, 7.782], [-3.097, 5.376, 7.771], [-6.213, 0.009, 7.776], [-4.736, 2.76, 9.627], [-4.665, -2.688, 9.636], [-0.012, 0.031, 9.639], [-3.092, -0.131, 9.677], [-3.117, 5.385, 9.665], [-1.511, 2.707, 9.691], [-6.15, 0.055, 9.669], [-4.679, 4.539, 10.338], [-1.498, -0.906, 10.338], [-6.251, 1.846, 10.365], [-6.174, -3.581, 10.358], [-4.671, -0.944, 10.347], [-3.178, 1.753, 10.515], [-1.518, 4.564, 10.784], [-6.182, 3.731, 12.597], [-1.689, 7.024, 12.606], [-5.52, -1.772, 12.654], [-3.495, 3.342, 12.794], [-5.226, 0.978, 13.414], [-2.659, -2.038, 13.341], [-1.25, 1.696, 13.501], [-1.528, 4.695, 14.089], [-3.066, 0.152, 14.87], [-6.063, 3.789, 14.997], [-3.379, 3.008, 15.606], [-5.271, -1.589, 15.452], [-1.937, 7.27, 15.419], [-0.706, 1.841, 16.579], [-4.149, 5.752, 16.351], [-5.569, 1.118, 16.452], [-5.751, 3.712, 17.67], [-1.498, 4.628, 17.422], [-3.015, 0.477, 17.53], [-3.27, 2.939, 18.956], [-5.034, -1.569, 18.247], [-1.834, 7.442, 18.201], [-0.384, 1.836, 19.562], [-3.994, 6.026, 19.265], [-5.785, 0.857, 19.606]]}}, {"contact_face": "(111)", "contact_strains_percent": [-0.9, -0.9], "area_angstrom2": 75.2, "formula": "Al81N82Zn28Zr26", "electron_barrier_eV": 2.27, "hole_barrier_eV": 3.34, "interface_energy_J_per_m2": 1.82, "rough_electron_barrier_at_the_opposite_face_eV": 2.84, "k_mesh": [4, 4, 1], "largest_force_eV_per_angstrom": 0.054, "relaxation_settled": true, "thickest_mixed_layer_angstrom": 1.8, "contact_atoms": 54, "contact_atoms_over_3.6_angstrom_from_the_semiconductors": 31, "structure_from_the_learned_potential": {"lattice_angstrom": [[9.318, 0.0, 0.0], [-4.659, 8.069, 0.0], [0.213, 2.657, 36.222]], "species": ["Zr", "Zr", "Zr", "Zr", "Zn", "Zn", "Zn", "Zn", "N", "Zr", "Zr", "Zr", "Zn", "Zn", "Zn", "Zr", "N", "N", "N", "N", "N", "N", "N", "N", "N", "Al", "Al", "Al", "Al", "Al", "Al", "Al", "Al", "Al", "N", "N", "N", "N", "N", "N", "N", "N", "N", "Al", "Al", "Al", "Al", "Al", "Al", "Al", "Al", "Al", "N", "N", "N", "N", "N", "N", "N", "N", "N", "Al", "Al", "Al", "Al", "Al", "Al", "Al", "Al", "Al", "N", "N", "N", "N", "N", "N", "N", "N", "N", "Al", "Al", "Al", "Al", "Al", "Al", "Al", "Al", "Al", "N", "N", "N", "N", "N", "N", "N", "N", "N", "Al", "Al", "Al", "Al", "Al", "Al", "Al", "Al", "Al", "N", "N", "N", "N", "N", "N", "N", "N", "N", "Al", "Al", "Al", "Al", "Al", "Al", "Al", "Al", "Al", "N", "N", "N", "N", "N", "N", "N", "N", "N", "Al", "Al", "Al", "Al", "Al", "Al", "Al", "Al", "Al", "N", "N", "N", "N", "N", "N", "N", "N", "N", "Al", "Al", "Al", "Al", "Al", "Al", "Al", "Al", "Al", "N", "N", "N", "N", "N", "N", "N", "N", "N", "Al", "Al", "Al", "Al", "Al", "Al", "Al", "Al", "Zr", "Zr", "Zn", "Zn", "Al", "Zn", "Zn", "Zn", "Zr", "Zr", "Zr", "Zr", "Zn", "Zn", "Zn", "Zn", "Zr", "Zr", "Zr", "Zr", "Zn", "Zn", "Zn", "Zn", "Zr", "Zr", "Zr", "Zr", "Zn", "Zn", "Zn", "Zn", "Zr", "Zr", "Zr", "Zr", "Zn", "Zn", "Zn", "Zn"], "cartesian_positions_angstrom": [[-3.107, 7.158, -15.026], [3.955, 3.098, -14.703], [1.558, 7.237, -14.681], [-0.846, 3.099, -14.69], [1.555, 2.092, -13.714], [3.63, 5.675, -13.749], [-0.519, 5.68, -13.736], [6.208, 1.784, -13.653], [-3.11, 7.159, -12.868], [6.211, 5.089, -12.527], [3.341, 0.133, -12.519], [9.072, 0.133, -12.524], [1.549, 7.688, -12.126], [-1.219, 2.876, -12.13], [4.314, 2.88, -12.136], [1.551, 4.494, -11.914], [9.291, 0.011, -10.386], [3.132, 0.01, -10.382], [6.213, 5.346, -10.392], [2.985, 5.309, -10.26], [1.552, 2.826, -10.256], [0.121, 5.308, -10.259], [1.553, 8.057, -10.219], [4.648, 2.693, -10.227], [-1.544, 2.692, -10.221], [-3.107, 7.169, -9.797], [6.211, 1.792, -9.695], [0.018, 7.126, -9.688], [4.61, 4.487, -9.693], [3.075, 1.829, -9.69], [-1.505, 4.487, -9.691], [3.088, 7.126, -9.688], [0.03, 1.827, -9.689], [1.553, 4.478, -9.346], [-3.107, 7.17, -7.877], [6.211, 1.792, -7.794], [4.654, 4.495, -7.799], [3.092, 1.789, -7.797], [-1.548, 4.495, -7.798], [3.115, 7.16, -7.796], [-0.009, 7.161, -7.796], [0.014, 1.789, -7.796], [1.553, 4.482, -7.56], [-3.106, 5.388, -7.202], [-1.563, 8.063, -7.202], [-4.65, 8.062, -7.201], [4.658, 2.689, -7.193], [6.212, -0.001, -7.193], [7.764, 2.688, -7.193], [-0.034, 5.398, -7.11], [3.139, 5.397, -7.11], [1.553, 2.65, -7.11], [0.004, -0.004, -5.301], [-1.551, 2.69, -5.294], [-3.106, 5.384, -5.302], [3.101, -0.004, -5.302], [1.553, 2.671, -5.243], [-0.016, 5.387, -5.243], [6.212, -0.003, -5.293], [4.657, 2.69, -5.294], [3.121, 5.387, -5.243], [3.108, 7.181, -4.672], [6.212, 1.792, -4.687], [4.668, 4.48, -4.672], [-3.106, 7.172, -4.681], [-0.007, 1.785, -4.672], [-1.562, 4.48, -4.672], [-0.003, 7.18, -4.672], [3.112, 1.785, -4.672], [1.553, 4.482, -4.676], [3.106, 7.173, -2.781], [6.212, 1.793, -2.781], [4.659, 4.483, -2.781], [-3.106, 7.173, -2.781], [0.0, 1.793, -2.781], [-1.553, 4.483, -2.781], [0.0, 7.173, -2.781], [3.106, 1.793, -2.781], [1.553, 4.483, -2.781], [0.0, 0.0, -2.193], [-1.553, 2.69, -2.193], [-3.106, 5.38, -2.193], [3.106, 0.0, -2.193], [1.553, 2.69, -2.193], [0.0, 5.38, -2.193], [6.212, 0.0, -2.193], [4.659, 2.69, -2.193], [3.106, 5.38, -2.193], [0.0, 0.0, -0.294], [-1.553, 2.69, -0.294], [-3.106, 5.38, -0.294], [3.106, 0.0, -0.294], [1.553, 2.69, -0.294], [0.0, 5.38, -0.294], [6.212, 0.0, -0.294], [4.659, 2.69, -0.294], [3.106, 5.38, -0.294], [3.106, 7.173, 0.294], [6.212, 1.793, 0.294], [4.659, 4.483, 0.294], [-3.106, 7.173, 0.294], [0.0, 1.793, 0.294], [-1.553, 4.483, 0.294], [0.0, 7.173, 0.294], [3.106, 1.793, 0.294], [1.553, 4.483, 0.294], [3.106, 7.173, 2.193], [6.212, 1.793, 2.193], [4.659, 4.483, 2.193], [-3.106, 7.173, 2.193], [0.0, 1.793, 2.193], [-1.553, 4.483, 2.193], [0.0, 7.173, 2.193], [3.106, 1.793, 2.193], [1.553, 4.483, 2.193], [0.0, 0.0, 2.781], [-1.553, 2.69, 2.781], [-3.106, 5.38, 2.781], [3.106, 0.0, 2.781], [1.553, 2.69, 2.781], [0.0, 5.38, 2.781], [6.212, 0.0, 2.781], [4.659, 2.69, 2.781], [3.106, 5.38, 2.781], [-0.0, -0.0, 4.683], [-1.558, 2.688, 4.694], [-3.106, 5.376, 4.693], [3.11, 0.002, 4.691], [1.554, 2.684, 4.693], [-0.002, 5.381, 4.682], [6.212, 0.006, 4.694], [4.657, 2.692, 4.696], [3.111, 5.382, 4.692], [3.107, 7.178, 5.259], [6.205, 1.797, 5.275], [4.66, 4.482, 5.27], [-3.106, 7.174, 5.25], [-0.005, 1.789, 5.258], [-1.549, 4.482, 5.261], [0.004, 7.171, 5.261], [3.109, 1.792, 5.268], [1.552, 4.484, 5.245], [1.553, 4.483, 7.142], [-3.102, 7.174, 7.154], [3.109, 7.185, 7.172], [-0.01, 1.784, 7.172], [-1.543, 4.481, 7.176], [0.009, 7.168, 7.176], [3.111, 1.79, 7.202], [4.663, 4.486, 7.206], [6.193, 1.806, 7.212], [1.538, 2.701, 7.708], [3.085, 5.389, 7.717], [-3.085, 5.396, 7.727], [-1.553, 8.047, 7.73], [7.764, 2.691, 7.745], [6.213, 0.002, 7.748], [-4.643, 8.059, 7.741], [0.016, 5.372, 7.742], [4.644, 2.701, 7.776], [1.522, 2.698, 9.6], [3.068, 5.4, 9.616], [-3.066, 5.376, 9.641], [-1.52, 8.04, 9.644], [7.748, 2.678, 9.678], [-4.643, 8.054, 9.666], [0.036, 5.361, 9.66], [6.218, 0.02, 9.679], [4.604, 2.728, 9.81], [4.647, 4.599, 10.19], [3.01, 1.749, 10.191], [0.008, 1.776, 10.239], [3.119, 7.171, 10.262], [-1.517, 4.474, 10.273], [0.037, 7.149, 10.276], [6.2, 1.799, 10.305], [1.571, 4.454, 10.344], [-3.06, 7.15, 10.786], [4.184, 2.985, 12.446], [1.777, 7.06, 12.515], [-0.624, 5.802, 12.53], [-0.479, 3.096, 12.558], [4.107, 5.81, 12.604], [1.731, 1.633, 12.599], [6.513, 1.684, 12.899], [4.118, 0.263, 13.616], [8.752, 0.347, 13.603], [6.504, 4.474, 13.628], [1.724, 4.487, 13.85], [-2.939, 7.14, 14.455], [1.801, 7.182, 15.012], [-0.605, 3.022, 15.027], [4.116, 3.089, 15.068], [1.811, 1.718, 15.551], [-0.614, 5.809, 15.659], [6.362, 1.76, 15.795], [4.133, 5.757, 15.635], [4.088, 0.422, 16.634], [1.778, 4.419, 16.714], [8.726, 0.429, 16.54], [6.412, 4.413, 16.622], [-0.538, 3.088, 17.731], [-2.916, 7.143, 17.505], [4.067, 3.09, 17.833], [1.768, 7.109, 17.767], [1.757, 1.714, 18.413], [-0.604, 5.794, 18.566], [6.431, 1.755, 18.652], [4.12, 5.794, 18.566], [6.434, 4.46, 19.539], [8.72, 0.368, 19.544], [1.75, 4.501, 19.626], [4.129, 0.354, 19.57], [-0.585, 3.097, 20.609], [-2.896, 7.12, 20.486], [4.117, 3.097, 20.655], [1.77, 7.141, 20.977]]}, "structure_relaxed_in_r2scan": {"lattice_angstrom": [[9.318, 0.0, 0.0], [-4.659, 8.069, 0.0], [0.286, 2.612, 36.18]], "species": ["Zr", "Zr", "Zr", "Zr", "Zn", "Zn", "Zn", "Zn", "N", "Zr", "Zr", "Zr", "Zn", "Zn", "Zn", "Zr", "N", "N", "N", "N", "N", "N", "N", "N", "N", "Al", "Al", "Al", "Al", "Al", "Al", "Al", "Al", "Al", "N", "N", "N", "N", "N", "N", "N", "N", "N", "Al", "Al", "Al", "Al", "Al", "Al", "Al", "Al", "Al", "N", "N", "N", "N", "N", "N", "N", "N", "N", "Al", "Al", "Al", "Al", "Al", "Al", "Al", "Al", "Al", "N", "N", "N", "N", "N", "N", "N", "N", "N", "Al", "Al", "Al", "Al", "Al", "Al", "Al", "Al", "Al", "N", "N", "N", "N", "N", "N", "N", "N", "N", "Al", "Al", "Al", "Al", "Al", "Al", "Al", "Al", "Al", "N", "N", "N", "N", "N", "N", "N", "N", "N", "Al", "Al", "Al", "Al", "Al", "Al", "Al", "Al", "Al", "N", "N", "N", "N", "N", "N", "N", "N", "N", "Al", "Al", "Al", "Al", "Al", "Al", "Al", "Al", "Al", "N", "N", "N", "N", "N", "N", "N", "N", "N", "Al", "Al", "Al", "Al", "Al", "Al", "Al", "Al", "Al", "N", "N", "N", "N", "N", "N", "N", "N", "N", "Al", "Al", "Al", "Al", "Al", "Al", "Al", "Al", "Zr", "Zr", "Zn", "Zn", "Al", "Zn", "Zn", "Zn", "Zr", "Zr", "Zr", "Zr", "Zn", "Zn", "Zn", "Zn", "Zr", "Zr", "Zr", "Zr", "Zn", "Zn", "Zn", "Zn", "Zr", "Zr", "Zr", "Zr", "Zn", "Zn", "Zn", "Zn", "Zr", "Zr", "Zr", "Zr", "Zn", "Zn", "Zn", "Zn"], "cartesian_positions_angstrom": [[-3.119, 7.163, -15.032], [3.976, 3.084, -14.684], [1.56, 7.286, -14.658], [-0.894, 3.073, -14.691], [1.548, 2.137, -13.684], [3.616, 5.663, -13.735], [-0.5, 5.659, -13.734], [6.199, 1.802, -13.529], [-3.107, 7.161, -12.912], [6.209, 5.093, -12.524], [3.337, 0.133, -12.517], [9.083, 0.13, -12.514], [1.551, 7.702, -12.089], [-1.198, 2.889, -12.106], [4.319, 2.878, -12.103], [1.565, 4.526, -11.951], [9.291, 0.012, -10.373], [3.132, 0.013, -10.373], [6.211, 5.347, -10.38], [2.989, 5.314, -10.2], [1.555, 2.821, -10.194], [0.117, 5.316, -10.204], [1.553, 8.058, -10.17], [4.646, 2.697, -10.18], [-1.538, 2.697, -10.184], [-3.106, 7.17, -9.798], [6.213, 1.798, -9.689], [0.017, 7.126, -9.684], [4.608, 4.491, -9.689], [3.073, 1.832, -9.686], [-1.501, 4.492, -9.692], [3.088, 7.125, -9.684], [0.035, 1.833, -9.688], [1.552, 4.477, -9.343], [-3.105, 7.172, -7.856], [6.213, 1.795, -7.768], [4.659, 4.497, -7.772], [3.095, 1.784, -7.769], [-1.553, 4.498, -7.774], [3.119, 7.166, -7.769], [-0.013, 7.165, -7.769], [0.012, 1.784, -7.77], [1.553, 4.484, -7.538], [-3.106, 5.389, -7.199], [-1.562, 8.064, -7.198], [-4.65, 8.064, -7.198], [4.66, 2.689, -7.198], [6.212, 0.002, -7.199], [7.765, 2.69, -7.199], [-0.032, 5.398, -7.118], [3.138, 5.398, -7.118], [1.553, 2.652, -7.12], [0.006, -0.003, -5.287], [-1.55, 2.692, -5.283], [-3.106, 5.386, -5.288], [3.1, -0.004, -5.286], [1.553, 2.672, -5.236], [-0.015, 5.388, -5.235], [6.212, -0.003, -5.283], [4.656, 2.692, -5.282], [3.121, 5.388, -5.235], [3.109, 7.18, -4.68], [6.212, 1.793, -4.696], [4.667, 4.482, -4.68], [-3.106, 7.172, -4.683], [-0.005, 1.787, -4.68], [-1.561, 4.482, -4.68], [-0.003, 7.181, -4.68], [3.111, 1.787, -4.68], [1.553, 4.483, -4.688], [3.106, 7.173, -2.781], [6.212, 1.793, -2.781], [4.659, 4.483, -2.781], [-3.106, 7.173, -2.781], [0.0, 1.793, -2.781], [-1.553, 4.483, -2.781], [0.0, 7.173, -2.781], [3.106, 1.793, -2.781], [1.553, 4.483, -2.781], [0.0, 0.0, -2.193], [-1.553, 2.69, -2.193], [-3.106, 5.38, -2.193], [3.106, 0.0, -2.193], [1.553, 2.69, -2.193], [0.0, 5.38, -2.193], [6.212, 0.0, -2.193], [4.659, 2.69, -2.193], [3.106, 5.38, -2.193], [0.0, 0.0, -0.294], [-1.553, 2.69, -0.294], [-3.106, 5.38, -0.294], [3.106, 0.0, -0.294], [1.553, 2.69, -0.294], [0.0, 5.38, -0.294], [6.212, 0.0, -0.294], [4.659, 2.69, -0.294], [3.106, 5.38, -0.294], [3.106, 7.173, 0.294], [6.212, 1.793, 0.294], [4.659, 4.483, 0.294], [-3.106, 7.173, 0.294], [0.0, 1.793, 0.294], [-1.553, 4.483, 0.294], [0.0, 7.173, 0.294], [3.106, 1.793, 0.294], [1.553, 4.483, 0.294], [3.106, 7.173, 2.193], [6.212, 1.793, 2.193], [4.659, 4.483, 2.193], [-3.106, 7.173, 2.193], [0.0, 1.793, 2.193], [-1.553, 4.483, 2.193], [0.0, 7.173, 2.193], [3.106, 1.793, 2.193], [1.553, 4.483, 2.193], [0.0, 0.0, 2.781], [-1.553, 2.69, 2.781], [-3.106, 5.38, 2.781], [3.106, 0.0, 2.781], [1.553, 2.69, 2.781], [0.0, 5.38, 2.781], [6.212, 0.0, 2.781], [4.659, 2.69, 2.781], [3.106, 5.38, 2.781], [-0.003, 0.002, 4.676], [-1.562, 2.691, 4.686], [-3.11, 5.378, 4.686], [3.106, 0.005, 4.686], [1.551, 2.687, 4.685], [-0.005, 5.383, 4.674], [6.207, 0.009, 4.686], [4.652, 2.694, 4.688], [3.107, 5.383, 4.684], [3.102, 7.182, 5.264], [6.2, 1.801, 5.283], [4.656, 4.483, 5.28], [-3.11, 7.176, 5.256], [-0.009, 1.793, 5.265], [-1.552, 4.485, 5.27], [-0.0, 7.172, 5.271], [3.106, 1.796, 5.28], [1.547, 4.487, 5.254], [1.545, 4.488, 7.138], [-3.111, 7.177, 7.149], [3.1, 7.191, 7.161], [-0.017, 1.79, 7.164], [-1.547, 4.486, 7.171], [0.002, 7.167, 7.172], [3.104, 1.796, 7.201], [4.654, 4.486, 7.201], [6.185, 1.811, 7.201], [1.529, 2.708, 7.731], [3.076, 5.396, 7.733], [-3.091, 5.396, 7.738], [-1.557, 8.049, 7.743], [7.755, 2.695, 7.766], [6.204, 0.008, 7.767], [-4.655, 8.065, 7.751], [0.011, 5.374, 7.777], [4.641, 2.702, 7.812], [1.509, 2.706, 9.604], [3.061, 5.416, 9.607], [-3.076, 5.364, 9.629], [-1.517, 8.051, 9.636], [7.742, 2.684, 9.669], [-4.665, 8.068, 9.66], [0.032, 5.362, 9.674], [6.208, 0.028, 9.666], [4.598, 2.729, 9.827], [4.632, 4.61, 10.2], [2.992, 1.752, 10.208], [-0.005, 1.788, 10.257], [3.098, 7.183, 10.286], [-1.531, 4.471, 10.302], [0.036, 7.16, 10.309], [6.208, 1.795, 10.351], [1.583, 4.462, 10.401], [-3.075, 7.154, 10.75], [4.224, 2.963, 12.403], [1.807, 7.019, 12.532], [-0.592, 5.777, 12.532], [-0.442, 3.069, 12.573], [4.146, 5.757, 12.563], [1.79, 1.587, 12.591], [6.573, 1.664, 12.86], [4.173, 0.224, 13.653], [8.826, 0.276, 13.534], [6.543, 4.469, 13.648], [1.78, 4.441, 13.78], [-2.888, 7.118, 14.575], [1.877, 7.13, 14.992], [-0.557, 2.967, 15.013], [4.175, 3.049, 15.052], [1.87, 1.69, 15.533], [-0.548, 5.761, 15.636], [6.412, 1.719, 15.768], [4.194, 5.71, 15.614], [4.144, 0.373, 16.668], [1.83, 4.398, 16.687], [8.798, 0.376, 16.546], [6.472, 4.367, 16.663], [-0.473, 3.043, 17.757], [-2.849, 7.094, 17.577], [4.102, 3.052, 17.819], [1.829, 7.075, 17.778], [1.811, 1.66, 18.392], [-0.55, 5.743, 18.547], [6.483, 1.733, 18.625], [4.189, 5.747, 18.538], [6.479, 4.412, 19.561], [8.767, 0.324, 19.539], [1.822, 4.464, 19.606], [4.195, 0.324, 19.571], [-0.522, 3.055, 20.595], [-2.833, 7.07, 20.493], [4.187, 3.054, 20.642], [1.828, 7.103, 20.974]]}}], "notes_on_the_results": {"notes": ["in all of its cells the two crystals have mixed, so the interface isn't abrupt: the barrier there is that of the mixed layer found, and not of the contact's own crystal and face, and the interface energy includes the heat of that reaction, as far as this thin cell and short search let it go", "the search could add or remove atoms at the chemical potentials given, as if from a reservoir, and the interface energy includes what that gained; had the two crystals been their only source, with pure elements left over, the same cells would give 2.04 J/m², or less if those elements reacted in turn"]}, "run_times": ["structure search with the learned potential PET-MAD, 2 runs (162 to 217 atoms): 610 to 770 s each on 16 vCPUs (Intel Xeon).", "r²SCAN relaxation in our DFT code, 2 runs (162 to 217 atoms): 291 to 319 s each on 16 vCPUs (Intel Xeon).", "r²SCAN single point in our DFT code (162 atoms): 523 s on 16 vCPUs (Intel Xeon).", "r²SCAN single point in our DFT code (217 atoms): 252 s on 16 vCPUs (Intel Xeon)."]}